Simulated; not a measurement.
{"formula": "Ba3SrCo4O12", "space_group": "Pm", "property": "relaxed structure and formation energy", "method": {"name": "r²SCAN+U (U = 2.3 eV on Co)", "program": "dft", "known_error": "On oxides and halides with a U in our tests, it missed measured formation enthalpies by 0.03 eV per atom and volumes by 1% on average. Its competing phases and elements may have used any of our builds. Put on one zero, their energies agreed within 0.13 meV per atom in nine of ten, but about one magnetic run in fifty ended in another state."}, "notes": ["A learned potential took the relaxation's first steps, and DFT finished it. No distortion of lower symmetry was looked for, except any that an order of spins or orbitals brings, so the crystal may be unstable against one.", "The hull is built from a list of measured and predicted phases of these elements, in the same method. Most of those were relaxed by a learned potential and then loosely by DFT, which in a few left the potential's cell as it was.", "The energies of the metals with a U, and of O₂, F₂ and Cl₂, each have a shift that is fitted to measured formation enthalpies.", "A label such as Ba1 counts that element's sites, in the structure's order.", "The formation energy is relative to bcc Ba, fcc Sr (ferromagnetic in r²SCAN, unlike the real metal; the moments lower that metal by about 8 meV per Sr atom), Co's fitted energy and O₂'s fitted energy.", "In our tests on oxides, the gap in r²SCAN with a U missed measured ones by 0.5 eV on average, and was about as often too wide as too narrow.", "r²SCAN+U can choose the wrong magnetic order, or give one to a crystal that really has none."], "caution": "Some of these results are doubtful; see the notes after them.", "structure": {"cell": {"a": 4.779, "b": 5.621, "c": 9.696, "beta": 91.48}, "sites": [["Ba", "1a", 0, 0, 0], ["Ba", "1a", 0.497, 0, 0.6678], ["Ba", "1b", 0.5079, 0.5, 0.1692], ["Sr", "1b", 0.9925, 0.5, 0.5022], ["Co", "1a", 0.3073, 0, 0.337], ["Co", "1a", 0.8069, 0, 0.3377], ["Co", "1b", 0.2048, 0.5, 0.8302], ["Co", "1b", 0.7043, 0.5, 0.8294], ["O", "1a", 0.0651, 0, 0.4866], ["O", "1a", 0.5493, 0, 0.1862], ["O", "1b", 0.4415, 0.5, 0.6792], ["O", "1b", 0.9601, 0.5, 0.9801], ["O", "2c", 0.0536, 0.2238, 0.265], ["O", "2c", 0.4584, 0.2794, 0.9057], ["O", "2c", 0.5647, 0.2225, 0.4114], ["O", "2c", 0.9507, 0.2811, 0.7533]], "relaxed_in": "r²SCAN+U (U = 2.3 eV on Co)", "before_relaxation": {"source": "a calculated one from the Alexandria database", "space_group": "Pm", "cell": {"a": 4.907, "b": 5.685, "c": 9.767, "beta": 90.96}, "sites": [["Ba", "1a", 0, 0, 0], ["Ba", "1a", 0.4966, 0, 0.6679], ["Ba", "1b", 0.506, 0.5, 0.1699], ["Sr", "1b", 0.988, 0.5, 0.5036], ["Co", "1a", 0.3283, 0, 0.3381], ["Co", "1a", 0.8283, 0, 0.3381], ["Co", "1b", 0.1815, 0.5, 0.8295], ["Co", "1b", 0.681, 0.5, 0.8296], ["O", "1a", 0.0917, 0, 0.484], ["O", "1a", 0.563, 0, 0.19], ["O", "1b", 0.4087, 0.5, 0.6817], ["O", "1b", 0.9445, 0.5, 0.977], ["O", "2c", 0.0725, 0.2218, 0.2657], ["O", "2c", 0.4389, 0.2809, 0.9051], ["O", "2c", 0.5916, 0.2211, 0.4114], ["O", "2c", 0.9231, 0.2829, 0.7535]]}}, "values": {"formation_energy_eV_per_atom": -1.945, "energy_above_hull_meV_per_atom": 9, "band_gap_eV": 1.48, "density_g_per_cm3": 5.91, "volume_Å3_per_atom": 13.02, "magnetic_order": "antiferromagnetic", "kind_of_order_is_decided_in_this_method": false, "net_moment_μB_per_formula_unit": 0.0, "dimensions_of_bonding": 3, "is_polar": true, "nearest_neighbours_Å": {"Co–O": 1.86, "Ba–O": 2.68, "Sr–O": 2.7}, "neighbours": {"Ba1 and Ba3": "12 O at 2.82 to 3.16 Å [BaO₁₂ anticuboctahedron]", "Ba2": "12 O (9 at 2.68 to 2.83 and 3 at 3.18 to 3.27 Å) [BaO₁₂ anticuboctahedron]", "Sr": "12 O (9 at 2.70 to 2.84 and 3 at 3.18 to 3.29 Å) [distorted SrO₁₂ anticuboctahedron]", "Co1, Co2, Co3 and Co4": "6 O at 1.86 to 1.90 Å [CoO₆ octahedron, angles 82 to 97°]", "O1": "2 Co at 1.87 and 1.88 Å (79° apart), 2 Ba at 2.68 and 3.27 Å and 2 Sr at 2.84 Å", "O2, O4 and O6": "2 Co at 1.87 to 1.89 Å (78 to 79° apart) and 4 Ba at 2.80 to 3.16 Å", "O3 and O7": "2 Co at 1.86 to 1.90 Å (79° apart), 2 Sr (1 at 2.70 to 2.71 and 1 at 3.18 to 3.29 Å) and 2 Ba at 2.81 to 2.83 Å", "O5 and O8": "2 Co at 1.87 Å (79 to 80° apart), 1 Sr at 2.74 to 2.80 Å and 3 Ba at 2.79 to 3.18 Å"}, "shortest_distances_of_other_pairs_Å": {"Co–Co": 2.39, "Ba–Co": 3.31, "Sr–Co": 3.31, "Ba–Sr": 3.92, "Ba–Ba": 3.97}, "lowest_mixture_of_other_formulas": [{"formula": "BaCoO3", "space_group": "P6_3/mmc", "share_of_atoms": 0.75, "formation_energy_eV_per_atom": -1.956, "structure_is_from": "the Materials Project"}, {"formula": "Sr6Co5O15", "space_group": "R3", "share_of_atoms": 0.118, "formation_energy_eV_per_atom": -2.112, "structure_is_from": "the Materials Project"}, {"formula": "SrCo3O6", "space_group": "C2", "share_of_atoms": 0.091, "formation_energy_eV_per_atom": -1.619, "structure_is_by_analogy": true}, {"formula": "SrO2", "space_group": "C2/c", "share_of_atoms": 0.041, "formation_energy_eV_per_atom": -2.196, "structure_is_from": "OQMD"}], "energy_above_that_mixture_meV_per_atom": 9}, "notes_on_the_results": {"notes": ["Through its 12 O, Ba1 shares faces with 8 Ba and 6 Co, and corners with 2 Ba, 4 Sr and 6 Co. Through its 12 O, Ba2 shares faces with 4 Ba, 4 Sr and 6 Co, and corners with 6 Ba and 6 Co. Through its 12 O, Ba3 shares faces with 6 Ba, 2 Sr and 6 Co, and corners with 6 Ba and 6 Co. Through its 12 O, Sr shares faces with 6 Ba, 2 Sr and 6 Co, and corners with 4 Ba, 2 Sr and 6 Co. Through their 6 O, Co1 and Co2 each share faces with 4 Ba, 2 Sr and 2 Co, and corners with 4 Ba and 2 Sr. Through their 6 O, Co3 and Co4 each share faces with 5 Ba, 1 Sr and 2 Co, and corners with 5 Ba and 1 Sr.", "The SrO₂ in the mixture lies 9 meV per atom below a measured form, which is in space group I4/mmm (COD 1010114).", "Another structure of this formula, one from the Materials Project in space group P1, lies 1 meV per atom below the crystal, which counts as a tie, and has nearly the same volume.", "The magnetic order is undecided, since the lowest states are too close to rank with confidence.", "The gap depends on the order: in r²SCAN+U and on the same k-points, another state, with a net moment of 4.0 μB per formula unit, has a gap that is 0.10 eV narrower.", "Occupations of the d shells' natural orbitals, out of 1 for each spin, with U = 2.3 eV on Co: Co1, majority 1.00, 0.99 × 2, 0.56, 0.54 and minority 0.99, 0.97, 0.44, 0.42, 0.22; Co2, majority 1.00, 0.99 × 2, 0.55, 0.54 and minority 0.99, 0.97, 0.44, 0.43, 0.22; Co3, majority 1.00, 0.99 × 2, 0.55, 0.54 and minority 0.99, 0.97, 0.44, 0.43, 0.22; Co4, majority 1.00, 0.99 × 2, 0.55, 0.54 and minority 0.99, 0.97, 0.44, 0.43, 0.22.", "The electrons with a U may settle in several states, and this is the lowest that a search found in this cell.", "Whether the band gap is direct is left open, since the calculated cell, of 40 atoms, is nearly 4 copies of a smaller one, whose bands it folds together."]}, "run_times": {"relaxation_and_ground_state": ["The learned potential PET-OMat, first guess at the structure, which DFT may not use (20 atoms): 11 s on 4 vCPUs (AMD EPYC).", "r²SCAN+U single point, 19 runs (20 atoms): from 15 s (24 k-points, light settings) to 2.2 min (36 k-points, spin-polarised) on 4 vCPUs (AMD EPYC), summing to 16 min.", "r²SCAN+U single point, 43 runs (spin-polarised): from 16 s (40 atoms, 12 k-points, light settings) to 3.5 min (20 atoms, 360 k-points) on 16 vCPUs (AMD EPYC), summing to 30 min.", "r²SCAN+U search for the lowest filling of the orbitals, 3 runs (spin-polarised, light settings): from 6.5 min (40 atoms, 6 k-points) to 24 min (20 atoms, 12 k-points) on 4 vCPUs (AMD EPYC), summing to 40 min.", "r²SCAN+U relaxation, 5 runs (spin-polarised): from 44 s (40 atoms, 16 k-points, 6 steps) to 4.5 min (20 atoms, 360 k-points, 8 steps) on 16 vCPUs (AMD EPYC), summing to 10 min.", "r²SCAN+U single point (20 atoms, 64 k-points, spin-polarised, light settings): 3.2 min on 16 vCPUs (AMD EPYC).", "r²SCAN+U single point with band energies, 2 runs (40 atoms, 72 k-points, spin-polarised): 99 s (bands at 36 k-points) and 3.6 min (bands at 104 k-points) on 16 vCPUs (AMD EPYC).", "Together these used 17 vCPU-hours."]}}